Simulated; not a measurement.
{"material": "amorphous SiO₂/largely crystalline HfO₂ with an oxide layer of Po, at 3.6×10¹⁴ cations/cm²", "family": "thinner and thicker dipole layers between amorphous silica and largely crystalline hafnia", "design": {"dopant": "Po", "codopant": null, "share": 50, "cations": 4}, "added_cations_1e14_per_cm2": {"Po": 3.63}, "method": "Learned potentials made this structure. NEP89 quenched the two films, and PET-MAD relaxed them, and then, with every mass set to 25 u, melted the middle of the stack at 5000 K, held it at 3200 K for 4.5 ps, cooled it to 1400 K in 9 ps and then to 100 K, and relaxed it. r²SCAN at 500 eV (PAW, Γ point, dipole correction) then relaxed it for up to 12 steps, towards 0.12 eV/Å. Atoms tagged 0 stayed where the potentials put them, and those tagged 2 moved as one body. The undoped stacks' and crystalline oxides' values were calculated beforehand in the DFT code, with the same PAW files. A threshold shift is the vacuum step of a blank, which is the same stack with a layer of HfO₂, less this stack's. The blank's layer has as many cations as this one. What HSE06 adds to the blank is taken from a blank with eight. No cell was tested for whether bonds still join the silica to the hafnia.", "check_against_measurements": "At this dose the method failed its check. With La, Al and Y, mean shifts from the blank were 0.165 V off, where predicting no shift gives 0.166, though the three came out in the measured order. From the stack with no layer, which wasn't the check's zero, they were 0.05 V off. The measured values were interpolated or scaled from other doses, and the other elements and quantities are unchecked at this one. No measured shift was compared for Po.", "limits": "There is no silicon channel, gate metal or fixed charge, and the layer was put at the interface by hand. The potentials have no explicit long-range electrostatics. PET-MAD's energies favour large dipoles more than r²SCAN's do, so it probably exaggerates differences between layers. The slab's free faces can set its gap. The melt's height is fixed by an assumed volume for each oxide, which the added thickness mostly repeats.", "note": "This is one small glass. Its step scatters from glass to glass by 0.6 to 1.2 V, depending on the layer, so only the mean of many is a prediction. A state's shares are as the DFT code divides it among the atoms, and another division would give other shares.", "zero_of_the_shifts": "The blank only adds HfO₂ to HfO₂, which should shift nothing, yet its vacuum step lies 0.21 ± 0.05 V from that of the stack with no layer, for an unknown cause. So the zero of these shifts is unsure by about that much, and those from the blank were mostly more negative than the measured ones.", "threshold_shift_of_all_cells_V": {"mean": -0.795, "standard_error": 0.072, "cells": 125, "mean_from_the_stack_with_no_layer": -0.567}, "r2SCAN": {"vacuum_step_hafnia_less_silica_eV": -0.305, "slab_gap_eV": 2.972, "highest_filled_state_shares": {"Si": 0.0, "O": 0.96, "Hf": 0.04, "Po": 0.0}, "lowest_empty_state_shares": {"Si": 0.04, "O": 0.45, "Hf": 0.02, "Po": 0.49}, "threshold_shift_V": -1.634, "largest_force_left_eV_per_angstrom": 0.098, "dopants": {"Po": {"effective_coordination_number": 3.65, "oxygen_bond_angstrom": 2.068, "share_of_its_oxygens_on_Si": 0.2, "share_of_its_oxygens_on_Hf": 0.87}}, "Si_O_Si_bridges": 42, "oxygens_on_one_Si": 12, "O_O_bonds": 0}, "structure_from_the_learned_potentials": {"cell_angstrom": [10.5, 10.5, 28.0], "elements": "Si O O Si O O O O O O O O O O Si O O O O Si O Si O Si O O O Si O O Si O Si Si O O O O O Si O O Si Si Si Si Si O O O O O O Si Si O O O Si Si Si Si O O O O O O Si Si O O O O O Hf O O Hf Hf O O O Hf Hf O Hf O Hf O O Hf O O O O O O O O O O Hf Hf O Hf O Hf Hf Hf O O Hf O O O O O O O O Hf O O O O O O Hf O O Hf O Hf Hf O Hf O Hf Hf Hf O O O Po O Po Po O O O Po O O O O", "tags": "011000001100101101111111010100100110011011101011111001101100001100000110122221121212221222111222221221211121111121112211121121211222111122212122111111111111", "positions_angstrom": [[5.218, 5.362, 7.955], [1.526, 6.741, 11.357], [7.899, 3.777, 9.383], [4.324, 3.213, 6.066], [1.137, 1.319, 5.882], [6.629, 0.207, 6.084], [0.399, 10.289, 8.036], [4.559, 6.758, 7.396], [10.216, 3.104, 9.09], [3.807, 3.648, 11.345], [2.836, 3.386, 5.424], [2.194, 7.564, 6.612], [1.12, 8.671, 9.813], [7.838, 1.337, 8.202], [1.324, 3.125, 9.273], [9.763, 5.573, 9.991], [4.456, 1.588, 6.195], [9.099, 9.244, 9.819], [7.441, 6.405, 10.904], [7.945, 1.454, 12.229], [5.17, 5.267, 9.57], [4.713, 9.498, 9.346], [4.306, 10.152, 10.765], [5.232, 3.986, 10.604], [0.028, 6.51, 5.463], [9.036, 0.216, 12.272], [10.154, 7.907, 7.617], [0.619, 5.451, 10.943], [5.563, 3.87, 5.19], [4.366, 4.037, 7.488], [2.64, 2.552, 11.766], [4.326, 9.26, 6.243], [7.028, 4.199, 5.892], [9.314, 4.44, 8.906], [7.377, 8.759, 11.833], [3.38, 8.829, 8.608], [7.637, 2.713, 6.1], [5.811, 8.354, 9.75], [5.117, 7.068, 12.047], [1.472, 2.885, 6.16], [10.197, 8.49, 12.024], [7.464, 1.278, 10.684], [6.368, 7.581, 11.137], [0.607, 7.782, 6.294], [1.194, 8.325, 11.361], [0.201, 0.11, 6.415], [8.862, 9.304, 11.455], [7.558, 7.194, 18.711], [1.924, 2.084, 10.351], [8.492, 2.938, 12.361], [2.293, 9.167, 12.186], [1.792, 2.91, 7.752], [9.182, 0.542, 6.103], [7.607, 8.231, 17.415], [7.237, 2.237, 9.427], [9.522, 5.233, 7.513], [5.69, 2.72, 9.679], [1.618, 4.573, 9.999], [10.381, 8.952, 8.849], [7.81, 1.194, 6.6], [5.103, 0.162, 6.636], [3.623, 8.076, 7.182], [1.732, 3.244, 12.863], [10.338, 5.069, 12.291], [5.194, 0.178, 8.244], [0.514, 9.245, 5.579], [6.644, 5.122, 7.187], [0.252, 3.848, 5.687], [9.777, 5.136, 5.926], [3.604, 10.163, 12.216], [7.874, 1.749, 17.803], [8.309, 4.967, 5.204], [6.74, 1.132, 13.3], [5.527, 8.46, 20.985], [5.528, 5.742, 20.801], [2.03, 6.996, 22.383], [2.029, 5.742, 20.801], [0.133, 2.695, 15.174], [1.912, 5.408, 18.448], [5.525, 1.74, 22.374], [7.118, 4.631, 19.198], [3.775, 0.448, 22.739], [0.507, 9.658, 19.128], [7.276, 9.578, 21.271], [0.277, 4.333, 21.289], [2.024, 3.216, 20.992], [4.48, 5.471, 13.257], [7.273, 2.888, 22.809], [9.024, 1.741, 22.377], [9.026, 3.219, 20.996], [6.045, 4.397, 11.962], [7.235, 5.307, 15.46], [3.9, 1.781, 18.162], [7.276, 8.142, 22.805], [2.02, 0.492, 20.788], [9.03, 5.747, 20.807], [9.023, 0.494, 20.788], [2.029, 8.463, 20.985], [2.495, 5.869, 13.896], [0.274, 2.887, 22.81], [5.525, 0.49, 20.787], [5.298, 1.065, 16.085], [3.776, 4.33, 21.281], [2.079, 0.791, 18.698], [0.348, 1.66, 18.569], [5.487, 0.201, 18.443], [3.778, 8.144, 22.804], [0.876, 8.374, 17.533], [8.221, 4.932, 12.064], [8.823, 2.727, 16.329], [2.457, 7.223, 17.916], [3.996, 3.821, 14.553], [5.527, 6.994, 22.384], [7.455, 3.289, 15.132], [4.47, 9.75, 13.537], [1.782, 10.281, 16.932], [7.273, 0.446, 22.744], [3.78, 5.699, 22.756], [8.678, 4.625, 16.984], [7.624, 7.154, 16.204], [7.263, 10.085, 19.242], [3.777, 9.579, 21.267], [5.573, 6.041, 14.646], [3.843, 9.84, 19.104], [7.278, 5.699, 22.761], [9.66, 0.712, 16.33], [9.028, 8.465, 20.993], [10.499, 6.71, 18.099], [9.013, 5.583, 18.701], [5.527, 3.215, 20.99], [0.285, 5.7, 22.764], [2.023, 1.74, 22.376], [6.258, 9.204, 17.144], [4.187, 2.996, 16.464], [1.863, 3.896, 14.787], [0.415, 5.251, 15.406], [0.278, 9.581, 21.269], [0.272, 0.446, 22.744], [9.03, 6.998, 22.389], [9.15, 0.384, 18.529], [7.276, 4.333, 21.286], [0.739, 8.236, 15.515], [3.774, 2.888, 22.805], [0.281, 8.143, 22.803], [6.076, 10.299, 14.716], [5.601, 4.436, 16.932], [0.545, 6.741, 14.138], [5.527, 5.782, 18.577], [0.225, 4.484, 19.192], [2.544, 4.245, 16.864], [3.178, 1.191, 12.448], [0.907, 0.716, 15.244], [2.532, 1.987, 15.55], [3.781, 4.727, 19.168], [8.24, 5.736, 13.795], [9.022, 9.042, 17.517]]}, "structure_after_r2SCAN": {"cell_angstrom": [10.5, 10.5, 28.0], "elements": "Si O O Si O O O O O O O O O O Si O O O O Si O Si O Si O O O Si O O Si O Si Si O O O O O Si O O Si Si Si Si Si O O O O O O Si Si O O O Si Si Si Si O O O O O O Si Si O O O O O Hf O O Hf Hf O O O Hf Hf O Hf O Hf O O Hf O O O O O O O O O O Hf Hf O Hf O Hf Hf Hf O O Hf O O O O O O O O Hf O O O O O O Hf O O Hf O Hf Hf O Hf O Hf Hf Hf O O O Po O Po Po O O O Po O O O O", "tags": "011000001100101101111111010100100110011011101011111001101100001100000110122221121212221222111222221221211121111121112211121121211222111122212122111111111111", "positions_angstrom": [[5.218, 5.362, 7.955], [1.616, 6.744, 11.276], [7.943, 3.771, 9.392], [4.324, 3.213, 6.066], [1.137, 1.319, 5.882], [6.629, 0.207, 6.084], [0.399, 10.289, 8.036], [4.559, 6.758, 7.396], [10.244, 3.077, 9.094], [3.891, 3.59, 11.277], [2.836, 3.386, 5.424], [2.194, 7.564, 6.612], [1.141, 8.686, 9.785], [7.838, 1.337, 8.202], [1.354, 3.097, 9.272], [9.819, 5.517, 10.008], [4.456, 1.588, 6.195], [9.109, 9.239, 9.808], [7.534, 6.458, 10.779], [8.062, 1.464, 12.184], [5.186, 5.28, 9.562], [4.732, 9.494, 9.33], [4.336, 10.14, 10.748], [5.292, 3.983, 10.564], [0.028, 6.51, 5.463], [9.17, 0.238, 12.198], [10.154, 7.907, 7.617], [0.729, 5.43, 10.916], [5.563, 3.87, 5.19], [4.366, 4.037, 7.488], [2.725, 2.531, 11.734], [4.326, 9.26, 6.243], [7.028, 4.199, 5.892], [9.353, 4.414, 8.893], [7.454, 8.781, 11.836], [3.38, 8.829, 8.608], [7.637, 2.713, 6.1], [5.879, 8.393, 9.702], [5.245, 7.126, 12.0], [1.472, 2.885, 6.16], [10.257, 8.458, 11.991], [7.462, 1.259, 10.684], [6.47, 7.623, 11.071], [0.607, 7.782, 6.294], [1.253, 8.32, 11.322], [0.201, 0.11, 6.415], [8.938, 9.307, 11.444], [7.958, 7.137, 18.394], [1.955, 2.061, 10.345], [8.625, 2.948, 12.215], [2.346, 9.141, 12.171], [1.792, 2.91, 7.752], [9.182, 0.542, 6.103], [8.065, 8.214, 17.14], [7.266, 2.227, 9.43], [9.522, 5.233, 7.513], [5.732, 2.729, 9.616], [1.684, 4.562, 9.933], [10.381, 8.952, 8.849], [7.81, 1.194, 6.6], [5.103, 0.162, 6.636], [3.623, 8.076, 7.182], [1.865, 3.276, 12.827], [10.489, 5.057, 12.272], [5.194, 0.178, 8.244], [0.514, 9.245, 5.579], [6.644, 5.122, 7.187], [0.252, 3.848, 5.687], [9.777, 5.136, 5.926], [3.662, 10.137, 12.207], [8.157, 1.687, 17.661], [8.309, 4.967, 5.204], [6.94, 1.107, 13.318], [5.965, 8.43, 20.769], [5.966, 5.711, 20.584], [2.468, 6.966, 22.166], [2.467, 5.712, 20.584], [0.448, 2.733, 15.142], [2.33, 5.438, 18.3], [5.963, 1.71, 22.158], [7.55, 4.606, 18.989], [4.213, 0.417, 22.522], [0.942, 9.644, 18.921], [7.714, 9.548, 21.054], [0.715, 4.303, 21.072], [2.462, 3.185, 20.776], [4.719, 5.536, 13.246], [7.711, 2.858, 22.592], [9.462, 1.71, 22.16], [9.464, 3.189, 20.779], [6.159, 4.411, 11.879], [7.527, 5.325, 15.31], [4.279, 1.825, 18.01], [7.714, 8.112, 22.588], [2.458, 0.462, 20.571], [9.469, 5.716, 20.59], [9.461, 0.463, 20.571], [2.467, 8.432, 20.768], [2.729, 5.917, 13.789], [0.712, 2.857, 22.593], [5.963, 0.459, 20.57], [5.614, 0.98, 15.971], [4.214, 4.3, 21.064], [2.484, 0.808, 18.508], [0.736, 1.639, 18.348], [5.948, 0.22, 18.236], [4.216, 8.114, 22.587], [1.33, 8.371, 17.344], [8.364, 4.937, 11.87], [9.1, 2.717, 16.195], [2.914, 7.227, 17.697], [4.272, 3.845, 14.411], [5.965, 6.964, 22.167], [7.763, 3.298, 14.976], [4.55, 9.753, 13.511], [2.176, 10.291, 16.732], [7.711, 0.416, 22.527], [4.218, 5.669, 22.539], [9.013, 4.641, 16.785], [8.122, 7.203, 15.875], [7.687, 9.992, 19.017], [4.216, 9.549, 21.05], [5.806, 6.129, 14.635], [4.298, 9.852, 18.864], [7.716, 5.669, 22.544], [9.956, 0.704, 16.158], [9.466, 8.435, 20.776], [10.948, 6.724, 17.966], [9.451, 5.566, 18.497], [5.965, 3.184, 20.773], [0.723, 5.67, 22.548], [2.461, 1.71, 22.159], [6.729, 9.21, 16.868], [4.546, 2.988, 16.314], [2.135, 3.926, 14.739], [0.743, 5.328, 15.407], [0.716, 9.55, 21.052], [0.71, 0.416, 22.528], [9.468, 6.967, 22.173], [9.545, 0.343, 18.321], [7.714, 4.303, 21.07], [1.134, 8.287, 15.313], [4.212, 2.858, 22.588], [0.72, 8.113, 22.586], [6.258, 10.168, 14.596], [5.971, 4.437, 16.764], [0.799, 6.738, 14.076], [5.954, 5.759, 18.406], [0.645, 4.452, 18.967], [2.929, 4.257, 16.734], [3.209, 1.159, 12.435], [1.233, 0.758, 15.136], [2.852, 2.019, 15.433], [4.217, 4.727, 18.964], [8.367, 5.739, 13.578], [9.48, 9.007, 17.32]]}, "run_times": ["melt and quench of 2 cells with the learned potential PET-MAD, 64 runs (156 atoms): 1,996 to 5,693 s each on 4 vCPUs (AMD EPYC, Intel Xeon).", "r²SCAN relaxation, 128 runs (156 atoms): 351 to 2,498 s each on 16 vCPUs (AMD EPYC, Intel Xeon).", "HSE06 single point, 4 runs (156 atoms): 860 to 1,402 s each on 16 vCPUs (AMD EPYC, Intel Xeon)."]}